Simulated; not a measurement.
{"film": "amorphous In–Ga oxide (In:Ga = 1:2)", "defect": "an added H₂ molecule", "series": "H₂ molecules in amorphous In–Ga oxide (In:Ga = 1:2), from site to site", "method": "Plane-wave PAW DFT in our DFT code, at the one k-point (¼, ¼, ¼) and at the film's own fixed lattice. r²SCAN found the structures, with the middle of a smooth cutoff at 330 eV in the searches and then at 540 eV. HSE06, DD-PBE0 and HISS are single points at those structures, at 510 eV. DD-PBE0 has 1/ε∞ = 0.284 of exact exchange, by the film's calculated ε∞, and HISS is a double range-separated hybrid. An even number of electrons was relaxed without spin, and then tested for a lower magnetic state in r²SCAN, but in the hybrids only at saddles with a narrow gap. \"HSE06, relaxed\" is no single point, but has each structure converged again in HSE06. At each charge DFT relaxed starting structures about the site, and for a full shell that stayed there a learned potential proposed more. The lowest form at the site was taken, which needn't be the lowest in the cell. Where hops were searched, it then settled, step by step, into any lower minimum that it reaches with its electrons kept, either over less than 0.2 eV or, if that minimum is no hop away, by a way no higher than its lowest hop. Values are for the settled form unless they say otherwise. Only intact H₂ was searched, and a split pair may lie lower. Its turning is treated as a harmonic vibration, which is crude in a wide void. A formation energy has the Fermi level at the conduction edge, counts O from ½O₂ and H from ½H₂ at rest, and has Kumagai and Oba's correction for a charge's images. A level (q/q′) is the Fermi level at which those charges tie. Levels are counted from the same method's conduction edge in the perfect cell, with its atoms at rest, so a negative one is in the gap and a positive one in the band. That edge is at Γ, from a 2×2×2 mesh. Electrons that spread over more than a quarter of the atoms are the band's, and give no value. Atoms' shares and charges, lengths and harmonic wavenumbers are r²SCAN's. A free energy adds the ideal gas and three modes for each atom that comes or goes, and no other change in the film's vibrations or edges. To see whether the glass itself had relaxed, each full shell's form was undone, with any missing O put back in the best of up to 25 holes. A form one hop away wasn't, and may include such a gain. It's the end of one of the lowest few hops, and others may end lower. In, Ga and Zn count as bonded to O within 2.65, 2.35 and 2.5 Å, and to H within 2.45, 2.2 and 2.25. A bond to O is broken or made if it passes that by 0.15 Å on both sides. Coordinates are in Å from the O, the vacant site, the H or the middle of two H.", "film's_making": "The film is modelled by 8 cubic, periodic and stoichiometric cells of 180 atoms, with no surface and no hydrogen of their own. A learned potential cooled each from a melt, at 10 K/ps from 1,900 to 700 K, at no pressure. r²SCAN relaxed the cells to zero pressure, though a cube keeps a shear stress of about 1 GPa, and aged them: it put a vacancy (neutral, and +2) or a proton at each O, or a hydride beside each metal atom, relaxed, undid that and relaxed again, and kept any form that was over 0.04 eV lower with no O–O or metal–metal bond. A wider search can still find lower ones. A sputtered or ALD film isn't made so, and its structure may differ.", "known_errors": "At 34 sites r²SCAN's search was repeated with twice the effort and another seed. Of their 60 forms, 49 kept their energy within 0.05 eV. Seven came out lower, by up to 0.4 eV (about 30% of r²SCAN's gap), and four higher, by up to 0.75. Forms in five compositions were relaxed again in cells eight times as large, in r²SCAN at the lower cutoff and with no new search. Some bare vacancies then gave their electrons to the band, and fell by 0.4 to 1.5 eV (30% of r²SCAN's gap or more), so the small cell can hold forms that a film wouldn't. They were all three neutral ones whose filled level lay within 0.3 eV of the conduction edge, three of 13 from there to 0.7, and seven of nine at +1 within 0.6, but none of 13 deeper forms. With electrons kept at the defect, 39 levels moved by 0.05 eV (root mean square; 4% of that gap), and 81 formation energies by 0.06, but 20 others, in which more than five atoms move over 0.5 Å, by 0.18 (15%). At the same structures, 16 r²SCAN levels differed in VASP by 0.04 eV, and 40 formation energies by 0.07 (root mean squares; 3 and 5% of the gap). From each method's conduction edge, 29 levels lay on average 0.57 eV higher in r²SCAN than in the RPA with G₀W₀'s edge, and 0.40 higher in HSE06 (19 and 14% of G₀W₀'s gap). DD-PBE0's and HISS's differed from the RPA's by 2 and 5% of it (root mean squares), though their gaps are 17% wider.", "lab_check": "We found no measured energy of H₂ in such a film, so that is unchecked. In crystalline ZnO, r²SCAN's harmonic H–H stretch was 1.4% under the one that measured lines imply.", "cell": {"atoms": "In24 Ga48 O108", "side_Å": 13.1, "film's_density_g/cm³": 5.82}, "site": "cell 2, site 134, an O that was chosen beside its cell's widest void", "cell's_gap_eV": {"r²SCAN": 1.99, "HSE06": 3.05, "DD-PBE0": 4.08, "HISS": 4.0, "HSE06, relaxed": 3.09}, "charges": [{"charge": "0", "starting_structures": "33, of which 2 went to another place or bonding", "hydrogen_is": "H₂", "hydrogen": [{"nearest_O_Å": 2.333, "other_H_Å": 0.747, "Bader_charge_e": -0.03}, {"nearest_O_Å": 2.314, "other_H_Å": 0.747, "Bader_charge_e": 0.03}], "from_the_chosen_site_Å": 2.78, "film's_change": {"furthest_move": "O by 0.09 Å"}, "atoms_within_3.5_Å_xyz": "H -0.35 0.11 -0.02; H 0.35 -0.11 0.02; Ga -0.82 -2.22 0.24; O 0.96 -2.33 -0.26; O 1.85 1.16 1.32; O -2.06 1.14 -1.24; O 0.42 2.49 -1.20; O -0.89 2.29 1.35; O -1.91 -1.77 -1.22; O -1.78 -1.63 1.67; Ga -1.78 2.64 -0.18; In -0.60 1.53 -2.76; In 0.57 1.77 2.85; Ga -3.05 -0.34 -1.52; O -0.09 -0.33 3.47; In 1.87 2.93 0.28", "H's_wavenumbers_cm⁻¹": [4326, 621, 539, 470, 317, 203], "formation_energy_eV": {"r²SCAN": 0.14, "HSE06": 0.24, "DD-PBE0": 0.22, "HISS": 0.17, "HSE06, relaxed": 0.24}, "to_add_for_a_free_energy_eV": {"for its H, against 0.05 bar of H₂": {"100 °C": 0.6, "250 °C": 0.8, "400 °C": 1.0}}}], "note_on_the_runs": "A run of rough relaxations has up to four, with the time of all and the steps of the longest.", "run_times": ["rough r²SCAN relaxations of a search, in our DFT code, 10 runs (180 to 182 atoms): 83 to 2,294 s each on 4 vCPUs (AMD EPYC, Intel Xeon).", "relaxations with a learned potential, and not DFT (182 atoms): 9 s on one shared H100.", "r²SCAN relaxation and single point, in our DFT code, 2 runs (180 to 182 atoms): 199 to 210 s each on 8 vCPUs (AMD EPYC).", "single points in HSE06, DD-PBE0, HISS, with the search for lower states, in our DFT code, 2 runs (180 to 182 atoms): 41 to 50 s each on one H100.", "HSE06 relaxation and single point, in our DFT code, 2 runs (180 to 182 atoms): 25 to 36 s each on one H100.", "r²SCAN force constants by finite differences, in our DFT code (182 atoms): 330 s on 8 vCPUs (AMD EPYC).", "the molecule H₂ in each method, in our DFT code (2 atoms): 43 s on one H200.", "rough r²SCAN relaxations of a search, in our DFT code (180 atoms): 43 s on 8 vCPUs (AMD EPYC).", "single points in r²SCAN, HSE06, DD-PBE0, HISS, with the search for lower states, in our DFT code (180 atoms): 136 s on one H100.", "single points in HSE06, with the search for lower states, in our DFT code (180 atoms): 40 s on one H100."]}